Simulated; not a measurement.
{"fragment": "SiH3SiH2", "formula": "Si2H5", "covered_by": "CO*, 4 in the cell, or 3.6 a nm²", "face": "CoSi₂(111)", "about": "Part of a network of reactions for the thermal atomic layer deposition of CoSi2 on itself. The slab was cut from the crystal at rev-vdW-DF2's lattice (a = 5.349 Å), and is 10.7 Å thick, with its lowest 50% of atoms held and Si outermost. In rev-vdW-DF2 it had the lowest surface energy of 18 endings of 9 low-index faces that aren't polar, each in its smallest cell, at chemical potentials midway between those of the film's equilibria with its two neighbouring solids. In rev-vdW-DF2's tests of this slab with Cl, CO and an adatom, a finer k-mesh than the energies' moved an energy of adsorption by up to 0.02 eV (1.6%), a wider cell (where the site was the same) by 0.01 eV (1.2%), and more held layers by 0.09 eV (7.5%), where the percentages are of those energies' mean size.", "method": "Plane-wave PAW DFT in our DFT code. rev-vdW-DF2 made the structures and vibrations, from starts that learned potentials proposed, and r²SCAN+rVV10, optB88-vdW and RPBE are single points on those structures. optB88-vdW is close kin to rev-vdW-DF2, so their agreement shows little. RPBE has no dispersion, so it binds large fragments too weakly, to the slab and to each other. A star marks what is adsorbed. Energies are electronic, with no zero-point energy unless they say so. PET-MAD ran with D3 dispersion. The slab is Co36Si72, with its lowest 54 atoms held, in a cell of 1.12 nm² by 30 Å, with a dipole correction. Its k-mesh is 2×2 shifted for structures and 3×3 shifted for energies, which are extrapolated from a Gaussian smearing of 0.2 eV. Each energy had a search for lower electronic states. rev-vdW-DF2's also tested for a magnet, and the other methods have spin only where it found one. In a bond or a structure the slab's atoms are marked (s) and the layer's (l), and z is from the slab's highest atom under the layer alone. Atoms count as bonded within 1.22 times the sum of their covalent radii plus 0.1 Å, and hollows of different stacking aren't told apart. Wavenumbers are with the slab held still, so by the reduced mass the stretch of a bond to one of its atoms is too low, by up to about half where that atom is much the lighter. The layer is held still too, so the stretch of a heavy atom's bond to one of its light atoms can be several times too low. The layer's copies are spectators, and whatever the equation names is added to them. Every structure has that same count, which stay whole on the slab but are arranged anew, and its energy is taken against the layer alone, as its own search arranged it, which needn't be the lowest way. What is added can squeeze the spectators into the rest of a small cell, which can cost more than on a wide face at this coverage. Only a metal atom that is added, bare or in a complex, may bond to spectators, and not if one of its ligands is their like. Any other bond to one counts as another species, and so as another step. Whether such a layer would form, or last at a process's temperature, isn't tested here.", "the_layer_alone_in_rev-vdW-DF2": {"copies_by_their_bonds": {"C to 1 Co": 4}}, "known_errors": ["Against 9 binding energies of H, O and small molecules on Ru, Rh and Ir, derived from measurements, the mean absolute error was 0.33 eV (29% of the mean size) in rev-vdW-DF2, 0.49 (43%) in r²SCAN+rVV10, 0.33 (29%) in optB88-vdW and 0.29 (25%) in RPBE. In rev-vdW-DF2, all of them were too strong. RPBE's error is mostly that of NH₃ and two alkanes, which it binds too weakly or not at all. In rev-vdW-DF2, 7 differences between them of over 0.2 eV (0.61 on average) were 25% off, and 100% had the right sign. So rev-vdW-DF2 missed our pass mark (0.2 eV and 25%, with differences under 50% off and 85% right in sign). Trends between faces are barely tested. No measured case had a halogen, a precursor or a large ligand, or was on Mo or a compound.", "That check is of clean faces. Among spectators only two values were checked, water's binding among O on Ru and CO's barrier to burning among O on Rh (with 0.44 of a layer, against the measured 0.5), and the mean absolute error was 0.18 eV (20% of the mean size) in rev-vdW-DF2, 0.33 (37%) in r²SCAN+rVV10, 0.18 (21%) in optB88-vdW and 0.27 (30%) in RPBE. These are too few for a pass.", "A lower arrangement may exist. A fragment that is no step's reactant has seldom had such a start.", "Of 161 random states and tops on covered faces, a search twice as long from another seed found one lower by over 0.1 eV for 29 (18%), by 1.12 eV at most, and only a higher one for 25. It found one for 1 of the 2 that had none.", "In 14 random cases with no spin in the narrower cells, VASP's r²SCAN+rVV10 gave the saddles' heights over their two ends within 0.008 eV of this program's on average (1.0% of their mean size), and 0.04 eV at worst."], "search": "The learned potential PET-MAD relaxed 65 starts, and then 32 changes to the lowest. One more had DFT's state on the clean face, held while the spectators settled. Some were set aside, as it broke up (15 starts); it bonded to a spectator (4 starts). Another learned potential relaxed the lowest again. DFT relaxed 6 of the proposed structures.", "reaction": "2 SiH4(g) → SiH3SiH2* + 1.5 H2(g)", "its_energy_eV": {"covered": {"rev-vdW-DF2": -0.66, "r²SCAN+rVV10": -0.77, "optB88-vdW": -0.62, "RPBE": 0.14, "range": "0.91 eV, 166% of their mean size (0.15 eV without RPBE)", "signs": "differ, but only by RPBE's"}, "clean": {"rev-vdW-DF2": -1.31, "r²SCAN+rVV10": -1.72, "optB88-vdW": -1.04, "RPBE": -0.53}}, "rise_from_the_clean_face_eV": {"rev-vdW-DF2": 0.65, "r²SCAN+rVV10": 0.95, "optB88-vdW": 0.43, "RPBE": 0.67, "range": "0.52 eV, 77% of their mean size (0.52 eV without RPBE)", "signs": "agree"}, "in_rev-vdW-DF2": {"bonded": "Si to 1 Co and 2 Si", "bonded_on_the_clean_face": "Si to 1 Co and 1 Si (×2); H to 1 Co and 1 Si", "bonds_to_the_slab_Å": {"Si1–Co(s)": [2.37], "Si1–Si(s)": [2.83, 2.87]}, "own_bonds_Å": {"Si1–H2": 1.51, "Si1–H3": 1.51, "Si1–Si4": 2.38, "Si4–H5": 1.49, "Si4–H6": 1.5, "Si4–H7": 1.5}, "bader_charge_e": 0.08, "bader_charges_e": {"Si1": 1.29, "H2": -0.62, "H3": -0.62, "Si4": 1.95, "H5": -0.64, "H6": -0.65, "H7": -0.63}, "work_function_eV": {"the_layer_alone": 5.38, "with_it": 5.24}, "wavenumbers_cm-1": "51 65 106 119 177 225 337 394 459 495 668 681 825 882 899 905 2038 2052 2127 2144 2164", "to_the_nearest_spectators_Å": ["H6–O(l) 3.33", "H5–O(l) 3.80", "Si1–C(l) 3.82"], "structure_Å": "Si1 0.00 0.00 1.85; H2 -1.33 0.42 2.42; H3 0.97 1.02 2.40; Si4 0.56 -1.92 3.15; H5 2.02 -2.19 3.14; H6 -0.16 -3.14 2.68; H7 0.12 -1.60 4.54; Co(s) -0.05 0.00 -0.52; Si(s) 0.03 2.17 -0.03; Si(s) 1.78 -1.17 -0.02; O(l) -0.02 -6.47 2.64; O(l) 5.61 -3.33 2.63; C(l) 3.81 0.01 1.50"}, "doubts": ["Some of these results are doubtful; see the notes after them."], "notes_on_the_results": {"doubts": ["In rev-vdW-DF2 1 of 6 starts of SiH3SiH2* didn't stay as they were. The lowest of those became SiH2SiH2* + H*, 0.08 eV above the given state, which may be short-lived.", "SiH3SiH2* on the clean face is 0.34 eV higher in rev-vdW-DF2 in the lowest pose found with no bond past the usual limit."]}, "run_times": ["a search for a fragment's layers with the learned potential PET-MAD (144 atoms): 5,457 s on 16 vCPUs (AMD EPYC).", "anneals by molecular dynamics, and relaxations with a learned potential, and not DFT (116 atoms): 148 s on one shared H100.", "relaxations with a learned potential, and not DFT, 2 runs (116 to 123 atoms): 1 s each on one shared H100.", "rev-vdW-DF2 relaxation of a slab in our DFT code, 10 runs (116 to 123 atoms): 76 to 441 s each on 16 vCPUs (AMD EPYC, Intel Xeon).", "rev-vdW-DF2 single point on a slab in our DFT code, with a search for lower electronic states, 5 runs (116 to 123 atoms): 44 to 1,092 s each on 16 vCPUs (AMD EPYC, Intel Xeon).", "a search for a fragment's poses with the learned potential PET-MAD (115 atoms): 325 s on 16 vCPUs (AMD EPYC).", "a search for a fragment's poses among spectators with the learned potential PET-MAD (123 atoms): 479 s on 16 vCPUs (Intel Xeon).", "a search for spectators' places around a held fragment with the learned potential PET-MAD (123 atoms): 277 s on 16 vCPUs (Intel Xeon).", "r²SCAN+rVV10 single point on a slab in our DFT code, with a search for lower electronic states, 2 runs (116 to 123 atoms): 439 to 807 s each on 16 vCPUs (Intel Xeon).", "optB88-vdW single point on a slab in our DFT code, with a search for lower electronic states, 2 runs (116 to 123 atoms): 113 to 160 s each on 16 vCPUs (AMD EPYC, Intel Xeon).", "RPBE single point on a slab in our DFT code, with a search for lower electronic states, 2 runs (116 to 123 atoms): 39 to 100 s each on 16 vCPUs (AMD EPYC, Intel Xeon).", "rev-vdW-DF2 force constants of an adsorbate by finite differences in our DFT code, 2 runs (123 atoms): 585 to 708 s each on 16 vCPUs (Intel Xeon)."]}